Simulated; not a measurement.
{"formula": "CuMg7O8", "space_group": "P4/mmm", "property": "electric field gradients and quadrupole couplings", "method": {"name": "r²SCAN", "program": "dft", "known_error": "In our tests on 74 crystals, none a known magnet or with a U, 83 quadrupole couplings lay typically 10% from the measured ones, but small ones can be far off, and in four salts with nearly degenerate d orbitals Fe's Mössbauer splittings were mostly 1.6 to 3 times too large."}, "notes": ["The gradients are for atoms at rest. Vzz is the tensor's principal value of largest size. A coupling is the size of eQVzz/h, for the isotope's tabulated quadrupole moment Q (Stone, IAEA, INDC(NDS)-0833, 2021). A site's number counts its element's sites in the structure's order.", "The gradients are those of the magnetic state, whose order, uneven filling of the orbitals or slight distortion can give a site a gradient or an asymmetry that the structure's symmetry forbids. Where it makes a site's atoms differ, the largest is given. An NQR line leaves out the hyperfine field of that order, which would split it.", "The remaining notes are on the crystal's structure and ground state.", "Without a U, r²SCAN can turn an insulating oxide or halide with moments into a metal.", "r²SCAN can give a metal moments that are too large, or that the real one lacks, and can choose the wrong order."], "caution": "Some of these results are doubtful; see the notes after them.", "structure": {"cell": {"a": 4.211, "c": 8.381}, "sites": [["Cu", "1a", 0, 0, 0], ["Mg", "1b", 0, 0, 0.5], ["Mg", "1c", 0.5, 0.5, 0], ["Mg", "1d", 0.5, 0.5, 0.5], ["Mg", "4i", 0, 0.5, 0.248], ["O", "2e", 0, 0.5, 0.5], ["O", "2f", 0, 0.5, 0], ["O", "2g", 0, 0, 0.2507], ["O", "2h", 0.5, 0.5, 0.2492]], "relaxed_in": "r²SCAN", "starting_structure": "a calculated one, made by putting other elements into a structure from the Materials Project or the Crystallography Open Database and relaxing it with the learned potential PET-OMat"}, "values": {"sites": {"Cu": {"Vzz_1e21_V_per_m2": 3.5, "asymmetry": 0.0, "Vzz_axis": "along c (towards a neighbouring O)", "isotope": "63Cu", "quadrupole_coupling_size_MHz": 18.6, "highest_NQR_line_MHz": 9.31}, "Mg1": {"Vzz_1e21_V_per_m2": 0.11, "asymmetry": 0.0, "isotope": "25Mg", "quadrupole_coupling_size_MHz": 0.552, "highest_NQR_line_MHz": 0.166}, "Mg2": {"Vzz_1e21_V_per_m2": -0.32, "asymmetry": 0.0, "isotope": "25Mg", "quadrupole_coupling_size_MHz": 1.56, "highest_NQR_line_MHz": 0.469}, "Mg3": {"Vzz_1e21_V_per_m2": -0.04}, "Mg4": {"Vzz_1e21_V_per_m2": -0.13, "asymmetry": 0.96, "isotope": "25Mg", "quadrupole_coupling_size_MHz": 0.631, "highest_NQR_line_MHz": 0.168}, "O1": {"Vzz_1e21_V_per_m2": -0.11, "asymmetry": 0.66, "isotope": "17O", "quadrupole_coupling_size_MHz": 0.067, "highest_NQR_line_MHz": 0.019}, "O2": {"Vzz_1e21_V_per_m2": 6.26, "asymmetry": 0.03, "isotope": "17O", "quadrupole_coupling_size_MHz": 3.87, "highest_NQR_line_MHz": 1.16}, "O3": {"Vzz_1e21_V_per_m2": 3.34, "asymmetry": 0.0, "isotope": "17O", "quadrupole_coupling_size_MHz": 2.07, "highest_NQR_line_MHz": 0.621}, "O4": {"Vzz_1e21_V_per_m2": -0.1, "asymmetry": 0.0, "isotope": "17O", "quadrupole_coupling_size_MHz": 0.061, "highest_NQR_line_MHz": 0.018}}}, "ground_state": {"method": "r²SCAN", "program": "dft", "energy_above_hull_meV_per_atom": 23, "magnetic_order": "ferromagnetic", "kind_of_order_is_decided_in_this_method": false}, "notes_on_the_results": {"notes": ["At Cu, a coarser mesh of k-points changes the gradient by 18%.", "By Löwdin's projections, Cu's d orbitals hold 9.38 electrons, and dxy + dx²−y² − (dxz + dyz)/2 − dz² is +0.11, with z along the axis of Vzz. These counts move charge from anions to cations, so they compare only between sites with like neighbours, and to about 0.03 electron. A positive imbalance makes Vzz more positive, but uneven p orbitals, which aren't counted, often outweigh it.", "At Mg1, Mg2, Mg3, Mg4, O1, O2, O3 and O4, a coarser mesh of k-points may change the gradient by up to a quarter, or by 0.04 × 10²¹ V/m² where it is small.", "At Mg3 the asymmetry comes out as 0.00, and 25Mg's coupling and highest NQR line as 0.189 and 0.057 MHz. Only Vzz is given as a value, and it shows only that the gradient is near zero, since in a metal so small a one may be mostly the k-mesh's noise.", "Where the asymmetry is near 1, Vzz's sign and axis say little.", "The remaining notes are on the crystal's structure and ground state.", "The magnetic order is undecided, since the lowest states are too close to rank with confidence.", "The Cu ions lie on a symmetry axis and, by a rough count from the net moment, may have their d level partly filled, and no run started from a Jahn–Teller distortion that alternates from ion to ion. So r²SCAN could have missed a gap that needs such a distortion, or an order of the orbitals or charges.", "The ground state's Fermi level lies about 1.2 eV below a gap of about 1.9 eV, with 1 hole between them for every 16 atoms."]}, "run_times": {"this_property": ["r²SCAN single point with electric field gradients, 2 runs (16 atoms, spin-polarised): 13 s (576 k-points) and 15 s (1,210 k-points) on 16 vCPUs (AMD EPYC).", "r²SCAN single point (16 atoms, 864 k-points, spin-polarised): 35 s on 16 vCPUs (Intel Xeon).", "Together these used 17 vCPU-minutes."]}}